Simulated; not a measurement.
{"formula": "C10H6CdN12", "space_group": "I4_1/amd", "property": "orbital make-up of the electronic states", "method": {"name": "r²SCAN+rVV10, with Löwdin's projections of the states", "program": "our DFT code", "known_error": "In our tests on 61 crystals, our DFT code and VASP agreed within 0.05 eV on a centre and 1 point on a share nine times in ten, but another choice of orbitals often changes a share by 10 to 60% of itself, and typically moves a centre by 0.1 eV, or by 0.3 for an early metal's d and 0.7 for a metal's p."}, "notes": ["Our DFT code projects the states on free atoms' orbitals, made orthogonal by Löwdin's method, and our own script averages over energy, so counts and shares are approximate.", "A shell's centre is the mean energy of the middle 80% of its filled states, over all its element's atoms, and its marks are the means around their 10% and 90% points. Its count includes its share of the bonds, so a formally empty shell has one too.", "In our tests against measurement (in arXiv:1505.05245 and arXiv:2007.11150), r²SCAN put the d states of Zn and Cd 1.6 to 3.2 eV too high.", "Energies are from the valence-band top, and states are counted down to −12 eV, or −17 for Cd 4d. A shell may have gaps between its marks, so its centre is a mean and needn't be a level. Weight in a distant band can pull a mark far out, and the centre too.", "The shares of the highest filled and the lowest empty state are means over any states that are degenerate with them. Those within 0.3 eV can differ, since a flatter band nearby can outweigh that state.", "The rest of the states lies in shells that aren't named, such as most elements' outer s, or in no orbital, as between the atoms. Most metals' empty p shells aren't projected on, so their neighbours' counts and shares take in part of that weight.", "The remaining notes are on the crystal's structure and ground state.", "The gap in r²SCAN+rVV10 is typically 20 to 30% too narrow, by our tests."], "caution": "Some of these results are doubtful; see the notes after them.", "values": {"filled_shells": {"Cd 4d": {"electrons_per_atom": 10.0, "centre_eV": -5.88, "lower_mark_eV": -6.6, "upper_mark_eV": -4.1}, "C 2p": {"electrons_per_atom": 2.6, "centre_eV": -5.21, "lower_mark_eV": -10.6, "upper_mark_eV": -1.1}, "N 2p": {"electrons_per_atom": 3.5, "centre_eV": -3.62, "lower_mark_eV": -9.6, "upper_mark_eV": -0.5}, "H 1s": {"electrons_per_atom": 0.7, "centre_eV": -5.76, "lower_mark_eV": -10.4, "upper_mark_eV": -2.7}}, "shares_within_0.3_eV_of_the_valence_band_top_percent": {"N 2p": 64, "C 2p": 22, "H 1s": 3, "Cd 4d": 2, "the rest": 9}, "shares_within_0.3_eV_of_the_conduction_band_bottom_percent": {"C 2p": 56, "N 2p": 40, "the rest": 4}, "shares_of_the_highest_filled_state_percent": {"N 2p": 64, "C 2p": 23, "H 1s": 4, "Cd 4d": 1, "the rest": 9}, "shares_of_the_lowest_empty_state_percent": {"C 2p": 53, "N 2p": 43, "the rest": 4}}, "structure": {"origin_choice": 2, "cell": {"a": 6.448, "c": 32.548}, "sites": [["Cd", "4a", 0, 0.75, 0.125], ["C", "8e", 0, 0.25, 0.1218], ["C", "8e", 0, 0.25, 0.1665], ["C", "8e", 0, 0.25, 0.2479], ["C", "16h", 0, 0.0661, 0.2258], ["N", "16h", 0, 0.0647, 0.1848], ["N", "16h", 0, 0.0806, 0.0985], ["N", "16h", 0, 0.1484, 0.0596], ["H", "8e", 0, 0.25, 0.2812], ["H", "16h", 0, 0.0828, 0.7588]], "relaxed_in": "r²SCAN+rVV10", "starting_structure": "a measured one from the Crystallography Open Database"}, "ground_state": {"method": "r²SCAN+rVV10", "program": "our DFT code", "energy_above_hull_meV_per_atom": 261, "magnetic_order": "none"}, "notes_on_the_results": {"notes": ["What a shell has below the lowest energy that is counted, as in the 2s bands of N, O and F, is left out, so its count can be short. That limit may run through a band here, so the marks and centres of C 2p and H 1s may depend on it."]}, "run_times": {"this_property": ["Our DFT code, r²SCAN+rVV10 single point with density of states (58 atoms, 4×4×4 k-mesh, 9×9×9 k-mesh for the density of states): 81 s on 16 vCPUs (AMD EPYC)."]}}